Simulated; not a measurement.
{"formula": "MgMnCu4Zn2", "space_group": "P4/mmm", "property": "magnetic ground state among collinear orders", "method": {"name": "r²SCAN", "program": "dft", "known_error": "On metals of V to Ni other than oxides and halides in our tests, it told rightly whether a magnet has a net moment or is an antiferromagnet in 82 of 96, made strong magnets' net moments 14% too large on average, and gave moments to 13 of 22 that have no magnetic order. Its competing phases and elements may have used any of our builds. Put on one zero, their energies agreed within 0.13 meV per atom in nine of ten, but about one magnetic run in fifty ended in another state."}, "notes": ["The moments are spins alone, and a site's is that within a sphere whose radius is about 0.4 of its atom's shortest bond.", "Plain r²SCAN's moments in the antiferromagnetic metals that we tested were about right where the measured ones are large, but 1 to 2 μB too high where those are about 2 μB or less. Plain r²SCAN also gives moments, small or large, to many metals that have no magnetic order."], "caution": "Some of these results are doubtful; see the notes after them.", "values": {"magnetic_order": "antiferromagnetic", "kind_of_order_is_decided_in_this_method": true, "net_moment_μB_per_formula_unit": 0.0, "site_moments_μB": {"Mn": [3.85, -3.85], "Cu": [0.04, -0.04]}, "list_of_orders": [{"order": "the ground state's order (spins opposed in none of the Mn–Mn pairs at 4.20 Å, none at 5.94 Å and all at 5.97 Å)", "energy_meV_per_magnetic_atom": -16.0}, {"order": "parallel spins", "energy_meV_per_magnetic_atom": 0}, {"order": "spins opposed in half of the Mn–Mn pairs at 4.20 Å, all at 5.94 Å and none at 5.97 Å", "energy_meV_per_magnetic_atom": 10.2}, {"order": "spins opposed in half of the Mn–Mn pairs at 4.20 Å, all at 5.94 Å and all at 5.97 Å", "energy_meV_per_magnetic_atom": 53}, {"order": "spins opposed in all of the Mn–Mn pairs at 4.20 Å, none at 5.94 Å and all at 5.97 Å", "energy_meV_per_magnetic_atom": 59}]}, "structure": {"cell": {"a": 4.2, "c": 5.975}, "sites": [["Mg", "1a", 0, 0, 0], ["Mn", "1d", 0.5, 0.5, 0.5], ["Cu", "4i", 0, 0.5, 0.2583], ["Zn", "1b", 0, 0, 0.5], ["Zn", "1c", 0.5, 0.5, 0]], "relaxed_in": "r²SCAN", "starting_structure": "a calculated one from the Open Quantum Materials Database"}, "ground_state": {"method": "r²SCAN", "program": "dft", "energy_above_hull_meV_per_atom": 53}, "notes_on_the_results": {"notes": ["By their coarse meshes of k-points, the list's energies can be several meV off.", "Spins are parallel out to 5.94 Å, and opposed in all of the Mn–Mn pairs at 5.97 Å and in all at 7.30 Å. The spins form alternating (001) layers, 6.0 Å apart.", "This is the lowest state found from six collinear starts. The list's distances and energies, per Mn, are from rougher runs with fewer k-points, on the structure relaxed from parallel spins. With the full k-points, and relaxed only where that promised a gain, this state lies 26 meV per Mn below parallel spins. Relaxing this order promised next to no gain, so its structure is the one to which the parallel start relaxed. The list leaves out further states, from +86 up."]}}